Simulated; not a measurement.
{"formula": "RbCaNdCl6", "space_group": "P-31c", "property": "refractive index and optical absorption", "method": {"name": "r²SCAN+rVV10 by independent particles, moved to HSE06's gap, without excitons, local fields, phonons or spin–orbit coupling", "program": "our DFT code", "known_error": "We have no test with 4f electrons held in the core, and in our tests on 54 other crystals with direct gaps over 1.2 eV, it missed the refractive index measured below the gap by 3% on average."}, "notes": ["The 4f electrons of Nd are held in the core, so every transition from or to them is missing, and the real crystal can absorb light below these onsets.", "The onsets rest on HSE06's gap, which is too narrow in such halides, and leave out excitons, which lower a real edge and so take back part of that error. In our tests on five, that gap lay from 1.5 eV under the measured edge of absorption to 0.3 above it.", "Coordinates of k are in the reciprocal axes of the conventional cell.", "The remaining notes are on the crystal's structure and ground state.", "Nd is calculated as trivalent, with its 4f electrons held in the core, so their moment and levels are left out. Its PAW file is pslibrary's, regenerated with an added f projector that was set by agreement with VASP.", "The gap in r²SCAN+rVV10 is usually too narrow, but the 4f levels that are left out, above all Pr's and Tb's, can really lie inside a wide gap, and make the real one narrower still."], "values": {"refractive_index_at_long_wavelengths": 1.63, "electronic_permittivity": 2.65, "refractive_index_at_589_nm": 1.65, "refractive_index_at_589_nm_by_polarisation": {"across c": 1.66, "along c": 1.64}, "birefringence_at_long_wavelengths": 0.015, "birefringence_at_589_nm": 0.016, "abbe_number": 42, "onset_of_direct_absorption_at_1_per_μm_eV": 6.63, "onset_above_band_gap_eV": 0.03, "onset_of_direct_absorption_at_10_per_μm_eV": 6.71, "direct_absorption_at_589_nm_per_μm": 0, "efficiency_of_an_ideal_solar_cell_0.5_μm_thick_by_direct_absorption_percent": 0.0}, "structure": {"cell": {"a": 7.196, "c": 13.357}, "sites": [["Rb", "2b", 0, 0, 0], ["Ca", "2c", "1/3", "2/3", 0.25], ["Nd", "2d", "2/3", "1/3", 0.25], ["Cl", "12i", -0.0016, 0.3756, 0.6345]], "relaxed_in": "r²SCAN+rVV10", "starting_structure": "a calculated one from the Alexandria database"}, "ground_state": {"method": "r²SCAN+rVV10", "program": "our DFT code", "energy_above_hull_meV_per_atom": 60, "magnetic_order_without_4f_moments": "none"}, "notes_on_the_results": {"notes": ["Every transition is moved up by 0.90 eV, which makes the least direct gap 6.63 eV, as in HSE06. The band gap in HSE06 is 6.59 eV, and without phonons nothing is absorbed between the two.", "The transition across r²SCAN+rVV10's least direct gap, at a point near k = (0.42, 0, 0), is weak: its Kane energy 2|p|²/m is 0.10 eV, as a mean over polarisations (0.02 across c and 0.25 along c). The first transition at that point whose mean Kane energy is 1 eV or more lies 0.28 eV higher. But absorption is strong just above that gap, so the transition across the least direct gap doesn't describe the edge.", "The polarisations' onsets lie close together: their spread, from where one reaches 1 per μm to where all do, is 0.02 eV.", "Up to 14 eV, the mean ε₂, smoothed by 0.1 eV, has peaks of 3.9 at 7.0 eV, 3.9 at 8.6 eV, 4.5 at 9.1 eV and 3.7 at 9.9 eV."]}, "run_times": {"this_property": ["Our DFT code, HSE06 single point with band energies (18 atoms, 12 k-points, bands at 6 k-points): 3.2 min on 16 vCPUs (Intel Xeon).", "Our DFT code, r²SCAN+rVV10 single point with independent-particle optics (18 atoms, 48 k-points, 204 bands, k·p interpolation between the k-points): 1.7 min on 4 vCPUs (Intel Xeon).", "Our DFT code, r²SCAN+rVV10 single point with independent-particle optics (18 atoms, 48 k-points, 1 k-point for the optics, 83 empty bands): 43 s on 4 vCPUs (Intel Xeon).", "Together these used 61 vCPU-minutes."]}}